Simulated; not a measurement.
{"molecule": "GeF(hmds)", "what": "The cross section and rate for the ionisation of (bis(trimethylsilyl)amido)fluorogermanium by electrons, with its polarisability, in the gas", "formula": "C6H18FGeNSi2", "ligands": {"hmds": "bis(trimethylsilyl)amido"}, "about": "Each species is calculated as one molecule in vacuum, in its lowest form found. Molecules are chosen to fill series, and some have never been made.", "series": ["The ions of Ge(hmds)X, in the gas", "The ions of GeFX, in the gas", "The ions of GeF₂₋ₙ(hmds)ₙ, in the gas"], "method": {"structure": "The lowest form found of the neutral, a singlet, from starts that the learned potential OrbMol-v2 proposed. It was relaxed in ωB97X-D3(BJ), in PySCF.", "cross_section": "The binary-encounter-Bethe (BEB) model of Kim and Rudd (Phys. Rev. A 50, 3954), a formula with no fitted constant, on the binding and kinetic energies of Hartree–Fock orbitals from PySCF 2.15.1. Those are in def2-TZVP. The level with the largest share (76%) of the orbital that ωB97X-D3(BJ)'s ion lacks is moved to ωB97M-V's vertical ionisation energy, as is any that lies above that, and the others keep Hartree–Fock's energies, which are often too deep. The rates depend strongly on those levels, so they're rougher than the peak. It's the total over all the ions that a collision gives, but leaves out excitation followed by autoionisation. Orbitals of like energies are listed together. Atoms beyond Ne have that basis uncontracted, and SBKJC core potentials, after Huo and Kim (Chem. Phys. Lett. 319, 576). Ionisation from those cores is left out.", "on_G₀W₀'s_levels": "The same sum, on ωB97X-D3(BJ)'s orbitals in that basis, with their binding energies from PySCF's G₀W₀ (density-fitted, by analytic continuation), and with no level moved. Each estimates a band of the photoelectron spectrum, without spin–orbit coupling, though beyond about 20 eV a real band often breaks up into satellites. Levels that DFT puts deeper than 40 eV only keep DFT's energies, and are marked so. A level's make-up is Löwdin's, in the free atoms' orbitals.", "dipole_and_polarisability": "ωB97M-V without its VV10 term, in PySCF, with all electrons in x2c-TZVPPall and diffuse functions. The polarisability is the electronic part alone, from the dipole in small static fields."}, "checks_against_measurements": ["On 13 measured peak cross sections of main-group molecules (etchants, CO2 and halides of Si, Ga, Ge and Sn), BEB on Hartree–Fock's levels is off by a mean of 1.54 Å² (20.6%), and it misses the limits that were set beforehand (20% in values, 50% in their differences, and 85% of those with the right sign). Its mean signed error is -9.8%, and its largest is 3.71 Å². Its differences between related molecules are 38% off, and 10 of the 11 that are clearly not zero have the right sign. On those 13, BEB on G₀W₀'s levels is off by 22.7%, and misses the limits too. On 7 more (alcohols, oxides of nitrogen and C2H2), which are too few to judge, the two are off by 12.5% and 20.6%, or 16.1% and 19.5% with a rough value for SiMe4.", "The rates, and the cross sections away from the peak, aren't checked.", "On 240 measured photoelectron bands up to 20 eV, of 50 small closed-shell molecules with no metal (matched in order), G₀W₀ is off by a mean of 0.24 eV (1.6%) and at most 1.0 eV, which passes the limit of 3% that was set beforehand. On 58 measured first bands of closed shells, many with heavy atoms, G₀W₀ is off by a mean of 0.15 eV (1.3%) and at most 0.5 eV, which passes the limit of 3% that was set beforehand. Radicals' aren't checked.", "On 16 measured polarisabilities (of hydrides, halides, three metallocenes and OsO4), ωB97M-V is off by a mean of 0.31 Å³ (3.6%), which passes the limit of 6% that was set beforehand, as do its trends. It had no case like this one, so this counts as unchecked."], "vertical_ionisation_energy_eV": {"ωB97M-V": 9.2, "PBE0-D3(BJ)": 8.85, "r²SCAN-D4": 8.65, "B2GP-PLYP-D3(BJ)": 9.28}, "Hartree–Fock_orbitals_[binding_eV,kinetic_eV,electrons]": [[10.0, 28.0, 2], [10.5, 35.5, 2, "moved to the ionisation energy"], [11.5, 30.0, 2], [11.8, 28.7, 4], [12.8, 29.7, 2], [13.1, 34.3, 2], [14.2, 28.2, 4], [14.3, 34.2, 2], [14.6, 26.7, 6], [14.8, 30.0, 2], [14.9, 26.4, 2], [15.3, 24.7, 4], [15.6, 24.1, 2], [15.6, 27.6, 2], [16.0, 26.9, 2], [16.5, 74.7, 2], [16.6, 50.8, 2], [17.1, 53.2, 2], [18.3, 26.4, 2], [19.5, 45.9, 2], [25.1, 33.0, 8], [26.2, 29.8, 4], [30.2, 43.7, 2], [41.3, 103.2, 2], [304.7, 435.9, 12], [422.6, 601.9, 2], [713.9, 1013.4, 2]], "BEB_cross_section_Å²": {"10 eV": 0.121, "12 eV": 0.792, "15 eV": 2.99, "20 eV": 9.51, "30 eV": 19.0, "50 eV": 26.9, "70 eV": 28.6, "100 eV": 27.8, "200 eV": 22.0, "500 eV": 12.8, "1000 eV": 7.76}, "its_peak": {"eV": 74, "Å²": 28.6}, "BEB_rate_coefficient_for_Maxwellian_electrons_m³_per_s": {"kT = 2 eV": {"value": 5.4e-16, "with_the_methods'_highest_and_lowest_ionisation_energies": [5.3e-16, 6.2e-16]}, "kT = 3 eV": {"value": 4.7e-15, "with_the_methods'_highest_and_lowest_ionisation_energies": [4.7e-15, 5.1e-15]}, "kT = 5 eV": {"value": 3.4e-14, "with_the_methods'_highest_and_lowest_ionisation_energies": [3.3e-14, 3.5e-14]}, "kT = 10 eV": {"value": 1.9e-13, "with_the_methods'_highest_and_lowest_ionisation_energies": [1.9e-13, 1.9e-13]}}, "on_G₀W₀'s_levels": {"G₀W₀_levels_[binding_eV,kinetic_eV,electrons,make-up]": [[9.6, 33.6, 2, "25% Ge 4s, 24% Ge 4p"], [9.6, 36.7, 2, "43% N 2p, 35% C 2p"], [10.7, 31.1, 2, "64% C 2p"], [11.0, 29.8, 4, "63% C 2p"], [11.7, 31.3, 2, "40% C 2p, 28% N 2p"], [11.9, 37.6, 2, "36% N 2p, 34% C 2p"], [13.2, 39.6, 2, "47% C 2p, 30% H 1s"], [13.2, 45.0, 2, "34% C 2p, 28% F 2p"], [13.3, 32.4, 2, "49% C 2p, 30% H 1s"], [13.6, 35.3, 6, "50% C 2p, 32% H 1s"], [13.8, 30.7, 2, "54% C 2p, 35% H 1s"], [14.0, 27.3, 2, "57% C 2p, 34% H 1s"], [14.2, 54.2, 2, "53% F 2p, 24% C 2p"], [14.3, 32.1, 2, "51% C 2p, 26% H 1s"], [14.4, 27.9, 4, "53% C 2p, 30% H 1s"], [14.6, 24.9, 2, "57% C 2p, 33% H 1s"], [14.8, 27.9, 2, "51% C 2p, 25% H 1s"], [15.0, 31.0, 2, "45% C 2p, 24% H 1s"], [15.3, 36.8, 2, "40% C 2p, 23% F 2p"], [16.5, 25.4, 2, "34% N 2p, 29% C 2p"], [17.3, 36.0, 2, "31% Ge 4s, 26% F 2p"], [22.0, 33.8, 8, "51% C 2s, 37% H 1s"], [22.8, 30.3, 4, "46% C 2s, 32% H 1s"], [25.2, 42.8, 2, "56% N 2s"], [34.9, 103.4, 2, "89% F 2s"], [278.8, 435.5, 12, "99% C 1s", "DFT's"], [391.4, 601.4, 2, "100% N 1s", "DFT's"], [672.3, 1012.9, 2, "100% F 1s", "DFT's"]], "BEB_cross_section_Å²": {"10 eV": 0.116, "12 eV": 1.08, "15 eV": 4.26, "20 eV": 11.9, "30 eV": 22.5, "50 eV": 30.7, "70 eV": 32.3, "100 eV": 31.2, "200 eV": 24.4, "500 eV": 14.2, "1000 eV": 8.55}, "its_peak": {"eV": 72, "Å²": 32.3}, "BEB_rate_coefficient_for_Maxwellian_electrons_m³_per_s": {"kT = 2 eV": 7e-16, "kT = 3 eV": 6.1e-15, "kT = 5 eV": 4.2e-14, "kT = 10 eV": 2.2e-13}, "agreement": "Its first level, at 9.56 eV, is 4% above ωB97M-V's vertical ionisation energy. Its peak is 13% above that on Hartree–Fock's levels, and its rate at kT = 3 eV is 29% above theirs."}, "in_ωB97M-V": {"dipole_moment_D": 2.32, "mean_polarisability_Å³": 23.5}, "atoms_in_ωB97X-D3(BJ)_Å": "Ge 0.000 0.000 0.000; F -0.979 -0.487 -1.407; C 3.115 -2.725 1.082; Si 2.796 -0.912 0.745; C 2.137 -0.156 2.332; C 4.390 -0.021 0.344; N 1.591 -0.742 -0.518; Si 1.810 -1.420 -2.135; C 3.620 -1.781 -2.477; C 0.861 -3.021 -2.273; C 1.292 -0.188 -3.441; H 3.484 -3.266 0.199; H 2.186 -3.218 1.413; H 3.862 -2.840 1.884; H 1.222 -0.646 2.699; H 2.908 -0.275 3.112; H 1.929 0.921 2.236; H 4.188 1.008 0.007; H 5.010 0.039 1.254; H 4.984 -0.524 -0.431; H 4.099 -2.447 -1.746; H 4.213 -0.857 -2.549; H 3.672 -2.281 -3.459; H -0.214 -2.851 -2.118; H 1.001 -3.474 -3.268; H 1.212 -3.747 -1.520; H 1.835 0.763 -3.310; H 0.213 0.018 -3.416; H 1.547 -0.579 -4.439", "run_times": ["ωB97X-D3(BJ) relaxations of a neutral species, with its vibrations, and its single points in four functionals and with spin–orbit coupling, and its ions at that structure, its Hartree–Fock orbitals and its dipole in small fields, in PySCF (29 atoms): 2,102 s on 16 vCPUs (AMD EPYC).", "ωB97X-D3(BJ) single points of a neutral and its cation, with the neutral's Hartree–Fock orbitals and G0W0 levels, in PySCF (29 atoms): 468 s on 16 vCPUs (AMD EPYC)."]}